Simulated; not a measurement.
{"formula": "TeI4", "space_group": "I4_1/amd", "property": "an insulator's band gap by Slater's half-occupation idea, a semilocal stand-in for GW", "method": {"name": "the DFT-1/2 method, starting from the crystal as relaxed in r²SCAN+rVV10", "program": "VASP 6.6.1; Quantum ESPRESSO 7.5 for the free atoms' tabulated potentials", "run_in": "PBEsol-1/2", "in_general": "Ferreira, Marques and Teles's method (2008) adds to PBEsol the change in an atom's potential on losing half an electron, cut off to give the widest gap. It is self-consistent, without spin–orbit coupling. Against Tran and Blaha's measured gaps (2017), ours average 0.3 eV too wide for 32 semiconductors (at worst 1.0), and too narrow for five wide-gap oxides (0.5), seven wide-gap halides (1.0), and copper(I) oxide and halides (0.9). Quantum ESPRESSO's atomic code gives that change in the potential, and VASP the levels. Our own scripts trim the change, add it to the PAW data, choose the shells and radii, and find the band edges.", "caveats": ["Its base functional and its rule for d shells were kept here partly because the alternatives overshot measured gaps further, and this crystal may have been among those compared."]}, "values": {"band_gap_in_PBEsol-1/2_in_eV": 2.17, "excess_of_the_least_direct_gap_over_the_band_gap_in_PBEsol-1/2_in_eV": 0.03}, "structure": {"origin_choice": 2, "cell": {"a": 16.895, "c": 11.79}, "sites": [["Te", "16h", 0, 0.1106, 0.229], ["I", "16h", 0, 0.12, 0.5051], ["I", "16h", 0, 0.1261, -0.005], ["I", "32i", 0.1237, 0.0015, 0.2399]], "relaxed_in": "r²SCAN+rVV10", "starting_structure": "a calculated one from the Materials Project"}, "notes_on_the_results": {"notes": ["Band gap in PBEsol-1/2, by VASP, on the structure that r²SCAN+rVV10 gave: 2.17 eV, indirect, from the zone-boundary point k = (0.5, 0, 0.5) to a point near k = (0, 0, 0.53). At their nearest, the two edges' k-points lie 0.19 Å⁻¹ apart. The least direct gap is 2.20 eV, at a point near k = (0.31, 0, 0.49). Here k is in the reciprocal axes of the conventional cell.", "In plain PBEsol, the valence top's projection on the atoms' orbitals is 100% I p. Half an electron was taken from I 5p.", "The radius was scanned on a coarser k-mesh, where plain PBEsol gives a gap of 1.50 eV. With I 5p's potential cut off at 1.73, 2.02 and 2.37 Å, the gap is 2.02, 2.16 and 2.11 eV, so 2.10 Å was taken, at the peak of a curve through those.", "With the correction, the projection is 99% I p at the valence top, and 49% Te p and 43% I p at the conduction bottom.", "Band gap in r²SCAN+rVV10 itself, by our DFT code in the ground state: 1.75 eV, indirect, from the zone-boundary point k = (0.5, 0, 0.5) to a point near k = (0, 0, 0.53)."]}, "run_times": {"this_calculation": ["VASP, PBEsol-1/2 ground state and band-edge search, with the coarser runs that choose the correction (40 atoms, 2×2×2 k-mesh): 91 min on 60 vCPUs (Intel Xeon)."]}}